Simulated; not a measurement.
{"formula": "MgV2O2F6", "space_group": "P1", "property": "magnetic ground state among collinear orders", "method": {"name": "r²SCAN+U (U = 1 eV on V)", "program": "dft", "known_error": "On oxides and halides with a U in our tests, it told rightly whether a magnet has a net moment or is an antiferromagnet in 158 of 184, missed measured ordered moments by 0.3 μB on average, and gave an order to 10 of 11 that really have none. Its competing phases and elements may have used any of our builds. Put on one zero, their energies agreed within 0.13 meV per atom in nine of ten, but about one magnetic run in fifty ended in another state."}, "notes": ["The moments are spins alone, and a site's is that within a sphere whose radius is about 0.4 of its atom's shortest bond.", "A label such as V1 counts that element's sites, in the structure's order.", "In our tests on five chlorides and bromides, the gap in r²SCAN with a U was up to 1.5 eV too narrow. We have tested no fluoride, whose gap may be several eV too narrow.", "A U can give moments to a compound with one d electron that really has none, as it does the metal SrVO₃, and VO₂, whose ions really pair."], "caution": "Some of these results are doubtful; see the notes after them.", "structure": {"cell": {"a": 5.209, "b": 5.329, "c": 5.935, "alpha": 64.81, "beta": 88.24, "gamma": 87.64}, "sites": [["Mg", "1a", 0, 0, 0], ["V", "1a", 0.3053, 0.0423, 0.4454], ["V", "1a", 0.7889, 0.498, 0.435], ["O", "1a", 0.5473, 0.2232, 0.4561], ["O", "1a", 1.043, 0.3281, 0.3895], ["F", "1a", -0.0245, 0.8328, 0.3881], ["F", "1a", 0.1847, 0.8766, 0.7798], ["F", "1a", 0.3009, 0.1269, 0.1005], ["F", "1a", 0.4818, 0.6966, 0.5032], ["F", "1a", 0.7285, 0.731, 0.0929], ["F", "1a", 0.8267, 0.3346, 0.7902]], "relaxed_in": "r²SCAN+U (U = 1 eV on V)", "starting_structure": "a calculated one from the Materials Project"}, "values": {"magnetic_order": "ferromagnetic", "kind_of_order_is_decided_in_this_method": false, "net_moment_μB_per_formula_unit": 2.0, "magnetisation_T": 0.16, "site_moments_μB": {"V1": 0.76, "V2": 0.77, "O1": -0.13, "O2": -0.13}, "list_of_orders": [{"order": "parallel spins", "energy_meV_per_magnetic_atom": 0}, {"order": "spins opposed in none of the V1–V2 pairs at 3.53 Å, none at 3.55 Å, none at 3.78 Å and all at 5.92 Å", "energy_meV_per_magnetic_atom": 0.0}, {"order": "spins opposed in none of the V1–V2 pairs at 3.53 Å, none at 3.55 Å, all at 3.78 Å and all at 5.92 Å", "energy_meV_per_magnetic_atom": 0.8}, {"order": "spins opposed in none of the V1–V2 pairs at 3.53 Å, none at 3.55 Å, all at 3.78 Å and none at 5.92 Å", "energy_meV_per_magnetic_atom": 0.8}, {"order": "spins opposed in all of the V1–V2 pairs at 3.53 Å, all at 3.55 Å, all at 3.78 Å and none at 5.92 Å", "energy_meV_per_magnetic_atom": 42}]}, "ground_state": {"method": "r²SCAN+U", "program": "dft", "energy_above_hull_meV_per_atom": 73}, "notes_on_the_results": {"notes": ["By their coarse meshes of k-points, the list's energies can be several meV off.", "The crystal's relaxation moved far from the starting structure.", "Another structure of this formula, one from the Materials Project in space group P1 too but with its atoms arranged differently, lies 11 meV per atom below the crystal.", "The magnetic order is undecided, since the lowest states are too close to rank with confidence. One of them has opposed spins and no net moment, and the values are for another. The pairs that O or F bridges at over 140° are V–O–V at 3.53 Å (161°) and 3.55 Å (169°); and V–F–V at 3.78 Å (148°).", "This is the lowest state found from 18 collinear starts. The list's distances and energies, per V, are from rougher runs with fewer k-points, on the structure relaxed from parallel spins. With the full k-points, and relaxed only where that promised a gain, the best other state lies within 0.1 meV per V of it. In the rougher runs, an opposed order at +0.8 meV per V has a gap in r²SCAN+U that is 0.10 eV wider than parallel spins'. The list leaves out further states, from +10.9 up.", "The electrons with a U may settle in several states, and this is the lowest that a search found in this cell."]}}